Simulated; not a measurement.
{"formula": "LaScAl4", "space_group": "R-3m", "property": "relaxed structure and formation energy", "method": {"name": "r²SCAN", "program": "dft", "known_error": "On alloys and other crystals with few anions or none in our tests, it missed measured formation enthalpies by 0.05 eV per atom and volumes by 1.5% on average. Its competing phases and elements may have used any of our builds. Put on one zero, their energies agreed within 0.13 meV per atom in nine of ten, but about one magnetic run in fifty ended in another state."}, "notes": ["A learned potential took the relaxation's first steps, and DFT finished it. No distortion of lower symmetry was looked for, except any that an order of spins or orbitals brings, so the crystal may be unstable against one.", "The hull is built from a list of measured and predicted phases of these elements, in the same method. Most of those were relaxed by a learned potential and then loosely by DFT, which in a few left the potential's cell as it was.", "In our tests the cohesive energies of 22 transition metals missed by 0.4 eV per atom on average, and a compound carries its elements' errors in proportion.", "The states at the Fermi level are averaged over about 0.1 eV.", "A label such as Al1 counts that element's sites, in the structure's order.", "The formation energy is relative to double hcp La, hcp Sc (ferromagnetic in r²SCAN, unlike the real metal; the moments lower that metal by about 40 meV per Sc atom) and fcc Al.", "Our list of phases has no other structure of this formula, so none was compared."], "structure": {"cell": {"a": 5.547, "c": 27.554}, "sites": [["La", "6c", 0, 0, 0.0628], ["Sc", "6c", 0, 0, 0.4411], ["Al", "6c", 0, 0, 0.2487], ["Al", "9d", 0.5, 0, 0.5], ["Al", "9e", 0.5, 0, 0]], "relaxed_in": "r²SCAN", "before_relaxation": {"source": "a calculated one, made by putting other elements into a structure from the Materials Project or the Crystallography Open Database and relaxing it with the learned potential PET-OMat", "space_group": "R-3m", "cell": {"a": 5.574, "c": 27.568}, "sites": [["La", "6c", 0, 0, 0.0628], ["Sc", "6c", 0, 0, 0.4404], ["Al", "6c", 0, 0, 0.249], ["Al", "9d", 0.5, 0, 0.5], ["Al", "9e", 0.5, 0, 0]]}}, "values": {"formation_energy_eV_per_atom": -0.482, "energy_above_hull_meV_per_atom": 54, "cohesive_energy_eV_per_atom": 4.2, "band_gap_eV": 0.0, "states_at_fermi_level_per_eV_per_atom": 0.66, "unenhanced_sommerfeld_coefficient_mJ_per_K2_per_mol_of_atoms": 1.56, "density_g_per_cm3": 3.96, "volume_Å3_per_atom": 20.4, "magnetic_order": "none", "dimensions_of_bonding": 3, "is_polar": false, "nearest_neighbours_Å": {"Al–Al": 2.77, "Sc–Al": 3.21, "La–Al": 3.26}, "neighbours": {"La": "12 Al (3 at 3.26, 6 at 3.27 and 3 at 3.28 Å), 3 Sc at 3.43 Å and 1 La at 3.46 Å", "Sc": "12 Al (6 at 3.21, 3 at 3.27 and 3 at 3.37 Å), 1 Sc at 3.24 Å and 3 La at 3.43 Å", "Al1": "6 Al (3 at 2.77 and 3 at 2.83 Å), 3 La at 3.26 Å and 3 Sc at 3.27 Å [icosahedron]", "Al2": "6 Al at 2.77 Å, 4 Sc at 3.21 Å and 2 La at 3.28 Å [icosahedron]", "Al3": "6 Al (4 at 2.77 and 2 at 2.83 Å), 4 La at 3.27 Å and 2 Sc at 3.37 Å [icosahedron]"}, "lowest_mixture_of_other_formulas": [{"formula": "LaAl2", "space_group": "Fd-3m", "share_of_atoms": 0.5, "formation_energy_eV_per_atom": -0.541, "structure_is_from": "the Materials Project"}, {"formula": "ScAl2", "space_group": "Fd-3m", "share_of_atoms": 0.5, "formation_energy_eV_per_atom": -0.53, "structure_is_from": "the Materials Project"}], "energy_above_that_mixture_meV_per_atom": 54}, "notes_on_the_results": {"notes": ["No lower state came from starting with parallel or opposed spins."]}, "run_times": {"relaxation_and_ground_state": ["The learned potential PET-MAD, first guess at the structure, which DFT may not use (12 atoms): 12 s on 4 vCPUs (AMD EPYC).", "r²SCAN single point, 8 runs (12 atoms): from 7 s (196 k-points, light settings) to 20 s (196 k-points, spin-polarised, light settings) on 4 vCPUs (AMD EPYC), summing to 1.8 min.", "r²SCAN single point, 4 runs (24 atoms, spin-polarised, light settings): from 10 s (98 k-points) to 16 s (100 k-points) on 16 vCPUs (AMD EPYC), summing to 53 s.", "r²SCAN relaxation (12 atoms, 196 k-points, 5 steps): 11 s on 16 vCPUs (AMD EPYC).", "r²SCAN single point with band energies (12 atoms, 196 k-points, bands at 98 k-points): 9 s on 16 vCPUs (AMD EPYC).", "Together these used 27 vCPU-minutes."]}}